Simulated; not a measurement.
{"subject": "Diffusion of one Co adatom on Ta(100)", "series": ["Adatoms on Ta(100), in which the adatom changes", "Co adatoms on metals' bcc (100) faces, in which the substrate's metal changes"], "substrate": "The cell has Ta₉₆ and one adatom, in 13.18 × 13.18 Å at 90°, and is 23.7 Å high. It was cut from the bcc crystal (a = 3.294 Å in r²SCAN+rVV10), and its lowest 32 atoms are held. The clean slab was relaxed in each semilocal method, also from one random shake, which found nothing lower by over 0.02 eV. No other reconstruction was tried, whatever the real face does.", "method": {"r²SCAN+rVV10": "Plane-wave PAW in the DFT code, with a cutoff of 510 eV (the middle of a smooth one), 3 × 3 k-points centred on Γ, Gaussian smearing of 0.15 eV extrapolated to zero, and a dipole correction. Spin is collinear, with a free moment. Each site and saddle is converged to 0.03 eV/Å on DFT's own forces, and each saddle's DFT curvature along its path is negative or nearly zero, unless a doubt says otherwise. Forces had an SCF tolerance of 1e-6 eV an atom, which is looser than the default. Each energy had the default, and the program's search for lower electronic states.", "PBEsol": "Converged in the same way at its own lattice constant (-0.4%), with a cutoff of 420 eV. Its points began at r²SCAN+rVV10's, and it had no search of its own for other sites or paths.", "RPBE": "Converged in the same way at its own lattice constant (+1.4%), with a cutoff of 420 eV. Its points began at r²SCAN+rVV10's, and it had no search of its own for other sites or paths.", "search": "The learned potential PET-OMat-S v1.0.0, corrected to this case's 15 r²SCAN+rVV10 points, proposed the structures. From 5 unlike places it found 1 site and traced 2 paths between sites, and 2 exchanges with one surface atom, of which DFT followed the lowest if it came within about 0.6 eV of the hops. Every energy here is DFT's, but which sites a saddle joins, and the stability of each point in other directions, rest on that corrected potential. An exchange that DFT didn't follow can still end far below the adatom's lowest site.", "left_out": "The energies have no zero-point or thermal part, and no spin–orbit coupling. The cell is neutral, and the surface has no defects but those named."}, "known_errors": ["Against 87 measured barriers on flat faces, mostly of metals, r²SCAN+rVV10's median error is 26% (0.08 eV), more often too high than too low, which misses our mark of 20%. Between cases that share an adatom or a substrate and differ by over 0.1 eV, it has the right order in 169 of 186 pairs, with a mean error of 47% of the mean difference. The measurements have errors too, and those of different laboratories sometimes differ severalfold. On the 67 that all three have, the median errors are 25% in r²SCAN+rVV10, 26% in PBEsol and 19% in RPBE.", "Against 26 measured adsorption energies of metal atoms, nearly all on metals, r²SCAN+rVV10's median error is 26% (0.53 eV; always guessing the measured median gives 15%), and it binds too strongly in 21. That misses our mark of 10%.", "A harder search from other starts, begun on another potential, was made for 24 random cases of this sort. It changed none of 31 barriers by over 0.03 eV, and 2 more had a value in only one of the searches. Rearranged structures are only met by chance, and it met one over 0.1 eV below the usual search's lowest in 1 of those cases. In one its lowest site was 1.6 eV (20%) higher.", "In 15 random cases on flat metals, two more layers with a finer k-mesh and more vacuum changed barriers by a mean of 0.01 eV (2% of their mean size) and at most 0.03 eV, and adsorption energies by a mean of 0.04 eV (1% or less of their mean size) and at most 0.14 eV. In 1 case the larger cell gave no barrier. In one more the two cells' lowest sites were unlike structures, 2.8 eV apart.", "In 11 random cases on flat metals, a wider cell changed barriers by a mean of 0.01 eV (3% of their mean size) and at most 0.07 eV, and adsorption energies by a mean of 0.04 eV (1% of their mean size) and at most 0.11 eV. In one more the two cells' lowest sites were unlike structures, 1.1 eV apart."], "meanings": "An adsorption energy is from the clean slab and the free atom, and is negative where the atom binds. A barrier for hopping is the highest saddle on the lowest route that was found from the adatom's lowest site to a copy of it, less that site's energy. A structure counts as rearranged, and not as a site, if an atom of the slab has left its place, or if the adatom lies over 2 Å below where it would touch the slab from above (by covalent radii).", "energies_eV": {"barrier for hopping, in the easiest direction": {"r²SCAN+rVV10": 1.206, "PBEsol": 1.301, "RPBE": 1.297}, "adsorption energy": {"r²SCAN+rVV10": -5.033, "PBEsol": -6.159, "RPBE": -4.77}}, "agreement_between_methods": ["The barrier for hopping spans 0.095 eV among these 3 methods, or 7% of their mean size.", "The adsorption energy spans 1.389 eV among these 3 methods, or 26% of their mean size.", "They agree on the sign of each energy that more than one of them gives."], "rates_per_second": {"about": "At 25, 100, 250 and 400 °C, for crossing one copy of that saddle from the site that its barrier counts from, by transition-state theory with no tunnelling or recrossing. Every method takes r²SCAN+rVV10's prefactors, which treat the adatom alone, on a held slab, as a quantum harmonic oscillator. The prefactors haven't been checked against measurements, and an error of 0.1 eV in a barrier changes a rate 49-fold at 25 °C and 5.6-fold at 400 °C.", "hopping, in the easiest direction": {"prefactor": "2.9e12, 2.9e12, 2.9e12, 2.9e12 (from vibrations of 4.5, 4.5 and 5.8 THz at the site, and 5.4 and 7.7 THz across the saddle)", "r²SCAN+rVV10": "1.2e-8, 1.5e-4, 6.9e0, 2.7e3", "PBEsol": "2.9e-10, 7.7e-6, 8.4e-1, 5.2e2", "RPBE": "3.4e-10, 8.7e-6, 9.2e-1, 5.6e2", "fastest_over_slowest": "40, 19, 8.2, 5.1"}}, "routes_in_r²SCAN+rVV10": {"barrier for hopping, in the easiest direction": "Routes of this height span the whole plane. On the corrected potential one of them has 1 move, of 3.3 Å, and advances by (0.0, 3.3) Å."}, "sites_and_saddles_in_r²SCAN+rVV10": {"lowest site": {"place": "a fourfold hollow", "nearest_neighbours_A": "4 Ta at 2.53, 1 Ta at 2.97", "height_over_the_clean_slab's_outermost_atom_A": 1.38, "most_displaced_atom_of_the_slab": "Ta, by 0.18 Å", "adatom's_Bader_charge_e": -0.87, "adatom's_Hirshfeld_moment_muB": 1.38, "cell's_moment_muB": 0.76, "change_in_the_work_function_eV": 0.01, "atoms_around_the_adatom_A": "Co 0.00 0.00 0.00; Ta -1.53 -1.53 -1.29; Ta 1.54 1.53 -1.29; Ta -1.53 1.53 -1.29; Ta 1.54 -1.54 -1.29; Ta 0.00 0.00 -2.97"}, "saddle of the hop": {"energy_over_the_lowest_site_eV": 1.206, "place": "a bridge", "nearest_neighbours_A": "2 Ta at 2.24", "height_over_the_clean_slab's_outermost_atom_A": 0.93, "most_displaced_atom_of_the_slab": "Ta, by 0.47 Å", "adatom's_Bader_charge_e": -0.79, "adatom's_Hirshfeld_moment_muB": 1.25, "cell's_moment_muB": 1.32, "change_in_the_work_function_eV": 0.15, "adatom's_rough_share_of_the_motion_along_the_path": 0.91, "atoms_around_the_adatom_A": "Co 0.00 0.00 0.00; Ta 0.01 2.10 -0.80; Ta 0.01 -2.10 -0.80; Ta -1.56 0.00 -2.26; Ta 1.57 0.00 -2.26; Ta -3.20 1.68 -0.91; Ta -3.20 -1.68 -0.91; Ta 3.22 -1.68 -0.91; Ta 3.22 1.68 -0.91"}}, "clean_surface": {"work_function_eV": {"r²SCAN+rVV10": 3.9, "PBEsol": 3.87, "RPBE": 3.62}, "top_layer's_d_band_centre_from_the_Fermi_level_eV": {"r²SCAN+rVV10": {"Ta": 0.92}}}, "free_atom": {"moment_muB": {"r²SCAN+rVV10": 3.0, "PBEsol": 3.0, "RPBE": 3.0}}, "run_times": ["r²SCAN+rVV10 relaxation of a bulk metal in the DFT code (1 atoms): 12 s on 8 vCPUs (AMD EPYC).", "r²SCAN+rVV10 relaxation of a clean slab (96 atoms): 1,426 s on 16 vCPUs (AMD EPYC).", "search for sites and paths on the learned potential PET-OMat-S v1.0.0 (97 atoms): 144 s on 8 vCPUs (AMD EPYC).", "r²SCAN+rVV10 single points that steer the search in the DFT code (97 atoms): 928 s on 16 vCPUs (Intel Xeon 6975P-C).", "single points that steer the search, in the DFT code, with no result as it ran out of memory, 3 runs: 726 to 1,081 s each on 16 vCPUs (AMD EPYC, AMD EPYC 9755).", "r²SCAN+rVV10 single points that steer the search in the DFT code, 3 runs (97 atoms): 714 to 1,134 s each on 32 vCPUs (AMD EPYC 9755).", "search for sites and paths on the learned potential PET-OMat-S v1.0.0, corrected to the DFT points so far, 3 runs (97 atoms): 100 to 168 s each on 8 vCPUs (AMD EPYC, Intel Xeon).", "r²SCAN+rVV10 points that settle a minimum, and its search for lower states, in the DFT code (97 atoms): 2,101 s on 16 vCPUs (AMD EPYC).", "convergence of a site or saddle in the DFT code, with no result as it ran out of memory: 1,393 s on 16 vCPUs (Intel Xeon).", "r²SCAN+rVV10 points that settle a saddle, and its search for lower states, in the DFT code (97 atoms): 1,580 s on 32 vCPUs (AMD EPYC).", "single point of the clean slab, with no result as it ran out of memory: 1,213 s on 16 vCPUs (AMD EPYC).", "r²SCAN+rVV10 single point of a clean slab, with the search for lower states, in the DFT code (96 atoms): 1,838 s on 32 vCPUs (AMD EPYC 9755).", "r²SCAN+rVV10 states of a free atom in the DFT code (1 atoms): 152 s on 8 vCPUs (AMD EPYC).", "vibrations of the adatom in the DFT code, with no result as it ran out of memory, 2 runs: 1,308 to 1,559 s each on 16 vCPUs (AMD EPYC 9755, Intel Xeon 6975P-C).", "r²SCAN+rVV10 single points for the adatom's vibrations in the DFT code, 2 runs (97 atoms): 1,713 to 2,600 s each on 32 vCPUs (AMD EPYC 9755).", "PBEsol relaxation of a bulk metal in the DFT code (1 atoms): 8 s on 8 vCPUs (AMD EPYC).", "PBEsol relaxation of a clean slab, 2 runs (96 atoms): 50 to 502 s each on 16 vCPUs (AMD EPYC).", "PBEsol single point of a clean slab, with the search for lower states, in the DFT code (96 atoms): 601 s on 16 vCPUs (AMD EPYC).", "PBEsol states of a free atom in the DFT code (1 atoms): 26 s on 8 vCPUs (AMD EPYC).", "PBEsol points that settle a minimum, and its search for lower states, in the DFT code (97 atoms): 768 s on 16 vCPUs (AMD EPYC).", "PBEsol points that settle a saddle, and its search for lower states, in the DFT code (97 atoms): 4,127 s on 16 vCPUs (AMD EPYC).", "RPBE relaxation of a bulk metal in the DFT code (1 atoms): 9 s on 8 vCPUs (AMD EPYC).", "RPBE relaxation of a clean slab, 2 runs (96 atoms): 108 to 612 s each on 16 vCPUs (AMD EPYC, Intel Xeon).", "RPBE single point of a clean slab, with the search for lower states, in the DFT code (96 atoms): 774 s on 16 vCPUs (Intel Xeon).", "RPBE states of a free atom in the DFT code (1 atoms): 30 s on 8 vCPUs (AMD EPYC).", "RPBE points that settle a minimum, and its search for lower states, in the DFT code (97 atoms): 1,134 s on 16 vCPUs (Intel Xeon).", "RPBE points that settle a saddle, and its search for lower states, in the DFT code (97 atoms): 1,460 s on 16 vCPUs (Intel Xeon)."]}